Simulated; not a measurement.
{"formula": "ZnB2C8N8", "space_group": "P-3m1", "property": "refractive index and optical absorption", "method": {"name": "r²SCAN+rVV10 by independent particles, moved to HSE06's gap, without excitons, local fields, phonons or spin–orbit coupling", "program": "dft", "known_error": "In our tests on 54 crystals with direct gaps over 1.2 eV, it missed the refractive index measured below the gap by 3% on average, while Abbe numbers were about a quarter too high, and absorption near the edge was often only half the measured."}, "notes": ["Local fields would lower the index and the absorption most for light polarised perpendicular to its layers. In our tests on four layered semiconductors, that index less the one within the layers was 0.2 to 0.6 too high, so a large birefringence may be half the real one, and a small one many times too small or of the wrong sign.", "The onsets share the error of HSE06's gap. In our tests on 19 crystals other than halides to which it gave over 6 eV, HSE06 missed the measured gap, mostly an edge of absorption, by 0.65 eV on average, and was usually too narrow.", "The remaining notes are on the crystal's structure and ground state.", "The gap in r²SCAN+rVV10 is typically 20 to 30% too narrow, by our tests."], "values": {"refractive_index_at_long_wavelengths": 1.62, "electronic_permittivity": 2.62, "refractive_index_at_589_nm": 1.64, "refractive_index_at_589_nm_by_polarisation": {"across c": 1.63, "along c": 1.65}, "birefringence_at_long_wavelengths": 0.014, "birefringence_at_589_nm": 0.015, "abbe_number": 51, "onset_of_direct_absorption_at_1_per_μm_eV": 7.68, "onset_above_band_gap_eV": 0.36, "onset_of_direct_absorption_at_10_per_μm_eV": 7.84, "direct_absorption_at_589_nm_per_μm": 0, "efficiency_of_an_ideal_solar_cell_0.5_μm_thick_by_direct_absorption_percent": 0.0}, "structure": {"cell": {"a": 7.463, "c": 5.876}, "sites": [["Zn", "1a", 0, 0, 0], ["B", "2d", "1/3", "2/3", 0.3631], ["C", "2d", "1/3", "2/3", 0.6319], ["C", "6i", 0.2181, 0.7819, 0.2711], ["N", "2d", "1/3", "2/3", 0.828], ["N", "6i", 0.1347, 0.8653, 0.2042]], "relaxed_in": "r²SCAN+rVV10", "starting_structure": "a calculated one from the Materials Project"}, "ground_state": {"method": "r²SCAN+rVV10", "program": "dft", "energy_above_hull_meV_per_atom": 556, "magnetic_order": "none"}, "notes_on_the_results": {"notes": ["Every transition is moved up by 1.58 eV, which makes the least direct gap 7.49 eV, as in HSE06. The band gap in HSE06 is 7.33 eV, and without phonons nothing is absorbed between the two.", "The transition across r²SCAN+rVV10's least direct gap, at Γ, is forbidden or nearly so: its Kane energy 2|p|²/m is under 0.01 eV. The first transition at that point whose mean Kane energy is 1 eV or more lies 1.00 eV higher.", "Up to 14 eV, the mean ε₂, smoothed by 0.1 eV, has peaks of 9.4 at 9.1 eV and 2.3 at 11.2 eV."]}, "run_times": {"this_property": ["HSE06 single point with band energies (19 atoms, 36 k-points, bands at 2 k-points): 11 s on 16 vCPUs (AMD EPYC).", "r²SCAN+rVV10 single point with independent-particle optics (19 atoms, 80 k-points, 109 bands, k·p interpolation between the k-points): 27 s on 4 vCPUs (AMD EPYC).", "r²SCAN+rVV10 single point with independent-particle optics (19 atoms, 80 k-points, 1 k-point for the optics, 41 empty bands): 15 s on 4 vCPUs (AMD EPYC).", "Together these used 5.7 vCPU-minutes."]}}